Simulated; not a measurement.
{"formula": "CdICl", "space_group": "P2_1/m", "property": "effective masses", "method": {"name": "r²SCAN+rVV10 without spin–orbit coupling or phonons, as the bare bands' conductivity masses, averaged over each edge's carriers at 300 K", "program": "Our DFT code and BoltzTraP2 26.3.1", "known_error": "In our tests against HSE06 with spin–orbit coupling, r²SCAN's mean masses were 8% off for the electrons of 12 semiconductors and 13% off for the holes of nine, which were mostly too light."}, "notes": ["The layers lie in the ab plane.", "A carrier's mass is the harmonic mean over directions.", "The distance to the next band is the least at one k-point, among the states within 0.1 eV of the edge.", "Spin–orbit coupling on its heavy atoms can change the masses markedly.", "Coordinates of k are in the reciprocal axes of the conventional cell.", "The remaining notes are on the crystal's structure and ground state.", "The gap of a halide in r²SCAN+rVV10 is typically 25 to 35% too narrow, by our tests.", "With spin–orbit coupling a gap in r²SCAN+rVV10 is usually too narrow, so it needn't be nearer the real one than the gap without."], "structure": {"cell": {"a": 6.891, "b": 4.08, "c": 6.758, "beta": 95.69}, "sites": [["Cd", "2e", 0.2453, 0.25, 0.5037], ["I", "2e", 0.6087, 0.25, 0.7663], ["Cl", "2e", 0.8989, 0.25, 0.2964]], "relaxed_in": "r²SCAN+rVV10", "starting_structure": "a calculated one from the Alexandria database"}, "values": {"electron_mass_mₑ": 0.34, "electron_masses_by_direction_mₑ": {"at 3° from a": 0.31, "along b": 0.32, "at 3° from the normal to the ab plane": 0.39}, "electron_mass_within_layers_mₑ": 0.32, "electron_density_of_states_mass_mₑ": 0.33, "effective_density_of_conduction_states_at_300_K_per_cm3": 4.8e+18, "conduction_bottom_at": "Γ", "distance_to_the_next_conduction_band_eV": 0.46, "hole_mass_mₑ": 0.76, "hole_masses_by_direction_mₑ": {"along b": 0.3, "at 9° from c": 2.0, "at 9° from the normal to the bc plane": 13}, "hole_mass_within_layers_mₑ": 0.58, "hole_density_of_states_mass_mₑ": 1.8, "effective_density_of_valence_states_at_300_K_per_cm3": 5.8e+19, "valence_top_at": "zone-boundary point k = (0.5, 0, 0)", "distance_to_the_next_valence_band_eV": 0.32}, "ground_state": {"method": "r²SCAN+rVV10", "program": "our DFT code", "energy_above_hull_meV_per_atom": 16, "magnetic_order": "none"}, "notes_on_the_results": {"notes": ["The remaining notes are on the crystal's structure and ground state.", "An estimate puts this formula's other structure higher. It rests on a stored DFT result in VASP's r²SCAN, shifted by a fit to the scale of our DFT code's r²SCAN+rVV10. Only the shift depends on a structure that a learned potential relaxed."]}, "run_times": {"this_property": ["Our DFT code, r²SCAN+rVV10 single point with band energies (6 atoms, 48 k-points, bands at 87 k-points): 22 s on 4 vCPUs (Intel Xeon).", "Our DFT code, r²SCAN+rVV10 single point with band energies, 4 runs (6 atoms, 48 k-points): from 6 s to 14 s (both of those: bands at 320 k-points) on 16 vCPUs, summing to 44 s.", "BoltzTraP2, band interpolation and Boltzmann transport (6 atoms, 4 bands, 574 irreducible k-points): 7 s on 4 vCPUs (AMD EPYC).", "Together these used 14 vCPU-minutes."]}}